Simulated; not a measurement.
{"formula": "Zr2TiNi3PdAs4", "space_group": "Pm", "property": "electric field gradients and quadrupole couplings", "method": {"name": "r²SCAN", "program": "our DFT code", "known_error": "In our tests on 74 crystals, 83 quadrupole couplings of various elements lay typically 10% from the measured ones, and within 25% four times in five, though small ones can be far off."}, "notes": ["The gradients are for atoms at rest. Vzz is the tensor's principal value of largest size. A coupling is the size of eQVzz/h, for the isotope's tabulated quadrupole moment Q (Stone, IAEA, INDC(NDS)-0833, 2021). A site's number counts its element's sites in the structure's order."], "caution": "Some of these results are doubtful; see the notes after them.", "values": {"sites": {"Zr1": {"Vzz_1e21_V_per_m2": -2.6, "asymmetry": 0.11, "isotope": "91Zr", "quadrupole_coupling_size_MHz": 11.0, "highest_NQR_line_MHz": 3.3}, "Zr2": {"Vzz_1e21_V_per_m2": -3.54, "asymmetry": 0.04, "isotope": "91Zr", "quadrupole_coupling_size_MHz": 15.1, "highest_NQR_line_MHz": 4.52}, "Ti": {"Vzz_1e21_V_per_m2": -3.65, "asymmetry": 0.83, "isotope": "49Ti", "quadrupole_coupling_size_MHz": 21.8, "highest_NQR_line_MHz": 4.33}, "Ni1": {"Vzz_1e21_V_per_m2": -2.46, "asymmetry": 0.35, "isotope": "61Ni", "quadrupole_coupling_size_MHz": 9.62, "highest_NQR_line_MHz": 4.91}, "Ni2": {"Vzz_1e21_V_per_m2": -1.25, "asymmetry": 0.46, "isotope": "61Ni", "quadrupole_coupling_size_MHz": 4.89, "highest_NQR_line_MHz": 2.53}, "Ni3": {"Vzz_1e21_V_per_m2": 1.12, "asymmetry": 0.61, "isotope": "61Ni", "quadrupole_coupling_size_MHz": 4.4, "highest_NQR_line_MHz": 2.33}, "Pd": {"Vzz_1e21_V_per_m2": null}, "As1": {"Vzz_1e21_V_per_m2": -1.56, "asymmetry": 0.13, "Vzz_axis": "at 31° to its shortest bond (to Ni)", "isotope": "75As", "quadrupole_coupling_size_MHz": 11.7, "highest_NQR_line_MHz": 5.86}, "As2": {"Vzz_1e21_V_per_m2": -14.6, "asymmetry": 0.52, "Vzz_axis": "at 53° to its shortest bond (to Ni)", "isotope": "75As", "quadrupole_coupling_size_MHz": 110, "highest_NQR_line_MHz": 57.3}, "As3": {"Vzz_1e21_V_per_m2": 11.7, "asymmetry": 0.13, "Vzz_axis": "towards a neighbouring Ni", "isotope": "75As", "quadrupole_coupling_size_MHz": 88.3, "highest_NQR_line_MHz": 44.3}, "As4": {"Vzz_1e21_V_per_m2": 5.57, "asymmetry": 0.74, "Vzz_axis": "towards a neighbouring Pd", "isotope": "75As", "quadrupole_coupling_size_MHz": 41.9, "highest_NQR_line_MHz": 22.7}}}, "structure": {"cell": {"a": 6.458, "b": 3.791, "c": 7.25, "beta": 90.81}, "sites": [["Zr", "1a", 0, 0, 0], ["Zr", "1a", 0.4948, 0, 0.1479], ["Ti", "1b", 0.5485, 0.5, 0.5159], ["Ni", "1a", 0.4043, 0, 0.7616], ["Ni", "1a", 0.8999, 0, 0.3791], ["Ni", "1b", 0.1795, 0.5, 0.2685], ["Pd", "1b", 0.6682, 0.5, 0.886], ["As", "1a", 0.2633, 0, 0.461], ["As", "1a", 0.7895, 0, 0.6798], ["As", "1b", 0.2756, 0.5, 0.9284], ["As", "1b", 0.7968, 0.5, 0.2225]], "relaxed_in": "r²SCAN", "starting_structure": "a calculated one from the Open Quantum Materials Database"}, "ground_state": {"method": "r²SCAN", "program": "our DFT code", "energy_above_hull_meV_per_atom": 56, "magnetic_order": "none"}, "notes_on_the_results": {"notes": ["In 10²¹ V/m², Vzz comes out as +3.08 (asymmetry 0.01) at Pd. That isn't given as a value, since it's what is left of large parts that cancel, on which our codes have disagreed.", "By Löwdin's projections, As2's p orbital along the axis of Vzz holds 1.38 electrons, and the two across it 1.24 each on average; As3's p orbital along the axis of Vzz holds 1.24 electrons, and the two across it 1.32 each on average; As4's p orbital along the axis of Vzz holds 1.30 electrons, and the two across it 1.32 each on average. These counts move charge from anions to cations, so they compare only between sites with like neighbours, and to about 0.03 electron. In our tests an imbalance of under 0.2 electron followed the gradient poorly.", "The gradient at Ni1, Ni2 and Ni3 is less sure than the known error says. In our repeats of gradients over 0.3 × 10²¹ V/m² that passed our other checks, our DFT code's and VASP's sizes differed by over a quarter at 17 of 48 sites of Ni and 12 of 44 of Ir, against 4% of all others.", "At Zr1, Zr2, Ti, Ni1, Ni2 and Ni3, a coarser mesh of k-points may change the gradient by up to a quarter, or by 0.04 × 10²¹ V/m² where it is small.", "Where the asymmetry is near 1, Vzz's sign and axis say little."]}, "run_times": {"this_property": ["Our DFT code, r²SCAN single point with electric field gradients, 2 runs (11 atoms): 33 s (500 k-points) and 44 s (1,008 k-points) on 16 vCPUs (Intel Xeon).", "Our DFT code, r²SCAN single point (11 atoms, 500 k-points): 48 s on 16 vCPUs (Intel Xeon).", "Together these used 33 vCPU-minutes."]}}